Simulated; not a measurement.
{"formula": "Ca2ScPd4Sn3", "space_group": "P-4m2", "property": "orbital make-up of the electronic states", "method": {"name": "r²SCAN, with Löwdin's projections of the states", "program": "our DFT code", "known_error": "In our tests on 61 crystals, our DFT code and VASP agreed within 0.05 eV on a centre and 1 point on a share nine times in ten, but another choice of orbitals often changes a share by 10 to 60% of itself, and typically moves a centre by 0.1 eV, or by 0.3 for an early metal's d and 0.7 for a metal's p."}, "notes": ["Our DFT code projects the states on free atoms' orbitals, made orthogonal by Löwdin's method, and our own script averages over energy, so counts and shares are approximate.", "A shell's centre is the mean energy of the middle 80% of its filled states, over all its element's atoms, and its marks are the means around their 10% and 90% points. Its count includes its share of the bonds, so a formally empty shell has one too.", "Energies are from the Fermi level, and states are counted down to −12 eV, or −17 for Sc 3d, Sn 5s and Sn 5p. A shell may have gaps between its marks, so its centre is a mean and needn't be a level. Weight in a distant band can pull a mark far out, and the centre too.", "Densities of states are of both spins, and are converged to about 5%, except beside narrow peaks and in dips. Those at the Fermi level are averaged over about 0.1 eV, so beside a steep edge they take in its tail.", "The rest of the states lies in shells that aren't named, such as most elements' outer s, or in no orbital, as between the atoms. Most metals' empty p shells aren't projected on, so their neighbours' counts and shares take in part of that weight.", "The empty d shell of Ca is projected on for the shares, and not for the counts.", "The d shells of Ca and Sc are wide enough to take in part of the neighbours' states, so their weight in the filled states and at the Fermi level can be too high.", "These states are calculated without spin–orbit coupling, which would split Sn 5p."], "values": {"filled_shells": {"Sc 3d": {"electrons_per_atom": 1.7, "centre_eV": -2.08, "lower_mark_eV": -4.8, "upper_mark_eV": -0.2}, "Pd 4d": {"electrons_per_atom": 9.4, "centre_eV": -3.38, "lower_mark_eV": -4.4, "upper_mark_eV": -2.2}, "Sn 5s": {"electrons_per_atom": 1.5, "centre_eV": -7.71, "lower_mark_eV": -8.8, "upper_mark_eV": -2.4}, "Sn 5p": {"electrons_per_atom": 3.2, "centre_eV": -2.74, "lower_mark_eV": -4.8, "upper_mark_eV": -0.4}}, "states_at_the_fermi_level_per_eV_per_atom": 0.46, "mean_states_per_eV_per_atom_in_ranges_from_the_fermi_level": {"−1.5 to 0 eV": 0.5, "−0.3 to 0 eV": 0.61, "0 to 0.3 eV": 0.46, "0 to 1.5 eV": 0.51}, "shares_at_the_fermi_level_percent": {"Sn 5p": 34, "Pd 4d": 18, "Sc 3d": 15, "Ca 3d": 15, "Sn 5s": 2, "the rest": 15}, "states_at_the_fermi_level_per_eV_per_atom_of_its_element": {"Ca 3d": 0.34, "Sc 3d": 0.71, "Pd 4d": 0.21, "Sn 5s": 0.037, "Sn 5p": 0.52}}, "structure": {"cell": {"a": 4.449, "c": 11.206}, "sites": [["Ca", "2g", 0, 0.5, 0.2645], ["Sc", "1a", 0, 0, 0], ["Pd", "1c", 0.5, 0.5, 0.5], ["Pd", "1d", 0, 0, 0.5], ["Pd", "2g", 0, 0.5, 0.8598], ["Sn", "1b", 0.5, 0.5, 0], ["Sn", "2g", 0, 0.5, 0.6281]], "relaxed_in": "r²SCAN", "starting_structure": "a calculated one from the Alexandria database"}, "ground_state": {"method": "r²SCAN", "program": "our DFT code", "energy_above_hull_meV_per_atom": 92, "magnetic_order": "none"}, "notes_on_the_results": {"notes": ["Within 1.5 eV of the Fermi level the density of states, per eV and atom and averaged over about 0.1 eV, is highest (0.67) at +0.50 eV. Within 1.5 eV of the Fermi level it is lowest (0.35) at −1.35 eV."]}, "run_times": {"this_property": ["Our DFT code, r²SCAN single point with density of states, 2 runs (10 atoms, 256 k-points, 1,350-point k-mesh for the density of states): 23 to 48 s each on 16 vCPUs.", "Of these, the runs added for the analysis of the shells (methods run: r²SCAN) used 13 vCPU-minutes.", "Of these, the runs added for the analysis of the Fermi level (methods run: r²SCAN) used 6.1 vCPU-minutes.", "A calculation may also rest on runs that weren't added for it."]}}